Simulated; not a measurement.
{"formula": "Ca3SeF3", "space_group": "R-3", "property": "elastic stiffness", "method": {"name": "r²SCAN, from the stresses under strains of about 1% with the atoms relaxed, at 0 K", "program": "dft", "known_error": "In our tests of r²SCAN on semiconductors and insulators without moments, the bulk modulus was typically 6% from the measured one (167 crystals), and the shear modulus 4%, mostly too high (57)."}, "notes": ["The constants are the independent ones, in Voigt's notation, with x along a and y in the plane of a and b.", "The first three moduli are a polycrystal's, as Hill's means of Reuss's and Voigt's bounds, and they give the sound speeds and the Debye temperature. The hydrostatic bulk modulus is a single crystal's, in the limit of zero pressure. The minimum conductivity is Cahill's estimate of what vibrations alone would carry in the same solid fully disordered, at high temperature, and isn't the crystal's.", "An elastically stable crystal can still have unstable vibrations.", "The remaining notes are on the crystal's structure and ground state.", "The gap in r²SCAN is typically 20 to 30% too narrow, by our tests."], "structure": {"cell": {"a": 6.837, "c": 19.865}, "sites": [["Ca", "18f", 0.0004, 0.3245, 0.0883], ["Se", "6c", 0, 0, 0.3333], ["F", "18f", -0.0004, 0.6669, 0.1278]], "relaxed_in": "r²SCAN", "starting_structure": "a calculated one from the Alexandria database"}, "values": {"bulk_modulus_GPa": 57.7, "shear_modulus_GPa": 34.2, "young_modulus_GPa": 85.6, "poisson_ratio": 0.25, "elastically_stable": true, "elastic_constants_GPa": {"C11": 94.2, "C12": 32.9, "C13": 39.8, "C33": 108, "C44": 40.1, "C14": 0.0, "C15": -0.1}, "density_g_per_cm3": 3.17, "hydrostatic_bulk_modulus_GPa": 57.4, "bulk_modulus_bounds_GPa": [57.4, 58.0], "shear_modulus_bounds_GPa": [33.9, 34.5], "universal_anisotropy_index": 0.1, "bulk_over_shear_modulus": 1.69, "young_moduli_along_x_y_z_GPa": [75.4, 75.4, 83.5], "linear_compressibilities_along_x_y_z_per_TPa": [6.47, 6.47, 4.48], "longitudinal_sound_speed_km_per_s": 5.7, "transverse_sound_speed_km_per_s": 3.28, "mean_sound_speed_km_per_s": 3.64, "debye_temperature_K": 405, "minimum_lattice_thermal_conductivity_W_per_m_K": 0.95}, "ground_state": {"method": "r²SCAN", "program": "dft", "energy_above_hull_meV_per_atom": 92, "magnetic_order": "none"}, "run_times": {"this_property": ["r²SCAN relaxation in a fixed cell for the elastic constants, 4 runs (14 atoms, 81 k-points, 4 steps): 17 to 20 s each on 16 vCPUs (AMD EPYC), summing to 75 s."]}}